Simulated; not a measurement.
{"formula": "SiC", "space_group": "F-43m", "property": "a dopant's or impurity's charge states, levels and formation energy", "of": {"defect": "Sr on Si's site"}, "series": ["Guests on Si's site in SiC (F-43m)", "Sr on Si's site in different crystals"], "results": {"r²SCAN": {"method": {"name": "r²SCAN supercell at one k-point, searched from several starting structures in PBEsol, corrected for its size, and set against HSE06's band edges, with the energies of the states that are stable or nearly so from a larger supercell of 144 atoms", "program": "VASP 6.6.1 for the supercells and the alignment of the band edges, and our DFT code for the host's permittivities, gap in HSE06 and competing phases, with our own scripts for the search, the relaxations and the size correction", "known_error": "As it's run here, against 16 measured levels of s and p elements on a site (12 in Si or Ge), this method was 0.09 eV off on average, or 7% of the gap (34% at worst), where guessing mid-gap is 31% off. That passed our mark. It gave no value for 2 more. The tests of the method as it's run here weren't blind: the calculation, and our rules for which values count, were refined after results on those cases had been seen, though nothing was fitted to them. Formation energies were checked only for 8 interstitial 3d metals in Si, and were 0.43 eV (16%) from measured ones on average, and mostly too low.", "formation_energies": "They are VASP's, all raised by 0.06 eV, which is our DFT code's difference from it on single points at a charge of +1, each with its own elements. That is because VASP's PAW files here are lighter."}, "values": {"host_band_gap_in_HSE06_eV": 2.23, "stable_charges": [2, 1, 0, -1], "transition_levels": [{"charges": "+2/+1", "above_valence_band_eV": 0.65, "below_conduction_band_eV": 1.57}, {"charges": "+1/0", "above_valence_band_eV": 1.15, "below_conduction_band_eV": 1.07}, {"charges": "0/-1", "above_valence_band_eV": 1.69, "below_conduction_band_eV": 0.53}], "formation_energy_with_fermi_level_at_valence_band_top_eV": {"+2": 5.91, "+1": 6.56, "0": 7.71, "-1": 9.41, "-2": 11.65}, "formation_energy_with_fermi_level_in_mid_gap_eV": 7.68, "growth_for_these_energies": {"favours_the_defect": "most", "chemical_potentials_from_elements_at_0_K_eV": {"Sr": -0.48, "Si": -0.58}, "in_equilibrium_with": ["solid SrC₆ from the Materials Project", "solid SrSi from the Materials Project"]}, "unpaired_electrons": {"+2": null, "+1": 3, "0": 2, "-1": 1}, "capture_of_a_carrier": {"charge_before": 0, "captures": "hole", "zero_phonon_line_eV": 1.15, "relaxation_energy_eV": 0.22, "mean_phonon_energy_meV": 76, "huang_rhys_factor": 2.8, "classical_barrier_to_nonradiative_capture_eV": 1.01, "emission_peak_if_radiative_eV": 0.94, "emission_width_at_300_K_eV": 0.32}}, "bader_charges": {"method": "Bader's partition of r²SCAN's density in our DFT code, on VASP's structures and spins, in units of e. They are usually much smaller than formal charges.", "by_the_cell's_charge": {"+2": {"guest": 1.4, "atom_that_it_replaces": 2.89, "nearest_neighbours": [{"element": "C", "count": 4, "mean_charge": -2.32, "in_the_perfect_crystal": -2.89}]}, "+1": {"guest": 1.37, "atom_that_it_replaces": 2.89, "nearest_neighbours": [{"element": "C", "count": 4, "mean_charge": -2.44, "in_the_perfect_crystal": -2.89}]}, "0": {"guest": 1.32, "atom_that_it_replaces": 2.89, "nearest_neighbours": [{"element": "C", "count": 4, "mean_charge": -2.57, "in_the_perfect_crystal": -2.89}]}, "−1": {"guest": 1.29, "atom_that_it_replaces": 2.89, "nearest_neighbours": [{"element": "C", "count": 4, "mean_charge": -2.7, "in_the_perfect_crystal": -2.89}]}}}, "second_code": {"method": "Our DFT code repeated the stable states in r²SCAN as single points on VASP's structures and spins, with its own PAW files and its own energies of the elements. It then searched each for a lower electronic state, with the spin free and the atoms held. The structures, the band edges, any change in a larger supercell and any hydrogen-like estimate are taken from the first calculation, so those aren't checked.", "levels_above_valence_band": {"(+2/+1)": {"VASP_eV": 0.65, "dft_eV": 0.64, "difference_as_percent_of_the_gap": -0.4}, "(+1/0)": {"VASP_eV": 1.15, "dft_eV": 1.11, "difference_as_percent_of_the_gap": -1.7}, "(0/−1)": {"VASP_eV": 1.69, "dft_eV": 1.69, "difference_as_percent_of_the_gap": -0.3}}, "formation_energy_from_the_elements_in_mid_gap": {"VASP_eV": 7.72, "dft_eV": 7.78, "difference_as_percent": 0.7}, "search_by_charge": {"+2": "It found no state more than 0.05 eV lower.", "+1": "It found no state more than 0.05 eV lower.", "0": "It found no state more than 0.05 eV lower.", "−1": "It found no state more than 0.05 eV lower."}}}, "HSE06": {"method": {"name": "HSE06 supercell at one k-point, with the atoms relaxed from where r²SCAN left them after a search in PBEsol, and corrected for its size, with r²SCAN's changes of energy in a larger supercell of 144 atoms", "program": "Our DFT code, after the semilocal runs in VASP 6.6.1, with our own scripts for the search, the relaxations and the size correction", "known_error": "As it's run here, against 18 measured levels of s and p elements on a site (13 in Si or Ge), this method was 0.08 eV off on average, or 9% of the gap (36% at worst), and mostly too high, where guessing mid-gap is 32% off. That passed our mark. The tests of the method as it's run here weren't blind: the calculation, and our rules for which values count, were refined after results on those cases had been seen, though nothing was fitted to them."}, "values": {"host_band_gap_eV": 2.23, "stable_charges": [2, 1, 0, -1, -2], "transition_levels": [{"charges": "+2/+1", "above_valence_band_eV": 0.46, "below_conduction_band_eV": 1.77}, {"charges": "+1/0", "above_valence_band_eV": 0.89, "below_conduction_band_eV": 1.34}, {"charges": "0/-1", "above_valence_band_eV": 1.59, "below_conduction_band_eV": 0.63}, {"charges": "-1/-2", "above_valence_band_eV": 2.05, "below_conduction_band_eV": 0.17}], "capture_of_a_carrier": {"charge_before": 1, "captures": "electron", "zero_phonon_line_eV": 1.34, "relaxation_energy_eV": 0.4, "mean_phonon_energy_meV": 55, "huang_rhys_factor": 7.2, "classical_barrier_to_nonradiative_capture_eV": 0.55, "emission_peak_if_radiative_eV": 0.94, "emission_width_at_300_K_eV": 0.39}}}, "DD-RSH-CAM": {"method": {"name": "DD-RSH-CAM supercell at one k-point, with the atoms relaxed from where r²SCAN left them after a search in PBEsol, and corrected for its size, with r²SCAN's changes of energy in a larger supercell of 144 atoms", "program": "Our DFT code, after the semilocal runs in VASP 6.6.1, with our own scripts for the search, the relaxations and the size correction", "known_error": "As it's run here, against 16 measured levels of s and p elements on a site (13 in Si or Ge), this method was 0.10 eV off on average, or 10% of the gap (42% at worst), and mostly too high, where guessing mid-gap is 31% off. That passed our mark. It gave no value for 2 more. The tests of the method as it's run here weren't blind: the calculation, and our rules for which values count, were refined after results on those cases had been seen, though nothing was fitted to them."}, "values": {"host_band_gap_eV": 2.44, "stable_charges": [2, 1, 0, -1, -2], "transition_levels": [{"charges": "+2/+1", "above_valence_band_eV": 0.63, "below_conduction_band_eV": 1.81}, {"charges": "+1/0", "above_valence_band_eV": 1.08, "below_conduction_band_eV": 1.37}, {"charges": "0/-1", "above_valence_band_eV": 1.78, "below_conduction_band_eV": 0.67}, {"charges": "-1/-2", "above_valence_band_eV": 2.25, "below_conduction_band_eV": 0.2}], "capture_of_a_carrier": {"charge_before": 1, "captures": "electron", "zero_phonon_line_eV": 1.37, "relaxation_energy_eV": 0.39, "mean_phonon_energy_meV": 55, "huang_rhys_factor": 7.1, "classical_barrier_to_nonradiative_capture_eV": 0.6, "emission_peak_if_radiative_eV": 0.97, "emission_width_at_300_K_eV": 0.39}}}}, "agreement": "The functionals r²SCAN, HSE06 and DD-RSH-CAM agree that this defect can turn positive (a donor level) or negative (an acceptor level), but not on its charges: in r²SCAN it is stable at a charge of +2, +1, 0 and −1; in HSE06 and DD-RSH-CAM at +2, +1, 0, −1 and −2. A level counts here however deep it is, and needn't dope the crystal. Of the levels that can be compared, (+1/0) differs most: r²SCAN, HSE06 and DD-RSH-CAM put it 52%, 40% and 44% of the way up their gaps, and differ by 12% of the gap. These results aren't independent: the hybrids start from r²SCAN's structures and spins, or from each other's, and try no other charge, and r²SCAN takes HSE06's band edges.", "formation_energy_from_the_elements_in_mid_gap": {"about": "The guest comes from its element at 0 K, and any atom that it replaces returns to its own, so no compound limits their chemical potentials. The Fermi level is in the middle of HSE06's gap, and each method has its own lowest charge there. The elements have r²SCAN's structures and magnetic orders in each method, but for weak moments and moves worth under 0.05 eV, and any change that r²SCAN found in a larger supercell is added in each. Unless it's noted otherwise, the r²SCAN and rev-vdW-DF2 values are VASP's, shifted by our DFT code's difference from it on single points in r²SCAN. The HSE06 value comes from the same code and supercells as its levels, with no dispersion forces. The rev-vdW-DF2 value comes from single points in VASP on r²SCAN's structures and spins, at each charge within 0.5 eV of the lowest in r²SCAN. HSE06's and rev-vdW-DF2's formation energies haven't been checked against measurements. The charge in mid-gap is +1 in r²SCAN, 0 in HSE06, 0 in rev-vdW-DF2.", "r²SCAN": {"program": "VASP, shifted towards our DFT code", "charge": 1, "energy_eV": 7.78}, "HSE06": {"program": "our DFT code", "charge": 0, "energy_eV": 8.11, "by_charge_with_fermi_level_at_valence_band_top_eV": {"+2": 6.76, "+1": 7.22, "0": 8.11, "−1": 9.7, "−2": 11.76}}, "rev-vdW-DF2": {"program": "VASP, shifted towards our DFT code", "charge": 0, "energy_eV": 7.65}, "agreement": {"on_the_sign": "they agree", "spread_eV": 0.46, "spread_as_percent_of_the_mean_size": 6}}, "explaining_quantities": {"about": "These are for the first supercell, and the charges that came out stable, except those whose energy is only an estimate. Each functional relaxes from the last one's structure, and stops once it's predicted to gain under 8 meV more (16 in r²SCAN, after its first step), so distances may be a few hundredths of an Å off its own minimum, or still the last one's. One k-point can split bonds that should be equal, by as much as 6% for a soft centre in a narrow gap, and so a splitting of that size doesn't show a real distortion. A guest's move off its site may be false too. Orbitals are Kohn–Sham ones at the supercell's one k-point, which misses the band edges, and count from that functional's own valence-band top with no correction for the cell's charge, so they aren't transition levels. The nearest atoms needn't all be bonded.", "host_band_edges_on_r²SCAN's_structure_with_the_mean_potentials_aligned": {"r²SCAN": {"valence_band_top_eV": 0.0, "conduction_band_bottom_eV": 1.72}, "HSE06": {"valence_band_top_eV": -0.49, "conduction_band_bottom_eV": 1.74}}, "host_static_permittivity_in_r²SCAN_principal_values": [9.9, 9.9, 9.9], "r²SCAN": {"moments_and_shares": "within VASP's atomic spheres", "nearest_atoms_of_the_replaced_atom_Å": {"C": [1.89, 1.89, 1.89, 1.89]}, "by_charge": {"+2": {"is_settled": false, "nearest_atoms_Å": {"C": [2.32, 2.34, 2.35, 2.35]}, "guest_off_its_site_Å": 0.04, "largest_move_of_a_host_atom_Å": 0.48, "the_cell's_moment_μB": 2, "moment_on_the_guest_μB": 0.26, "highest_filled_orbital": {"eV": -0.24, "percent_on_the_guest": 2}, "lowest_empty_orbital": {"eV": 0.93, "percent_on_the_guest": 23}}, "+1": {"nearest_atoms_Å": {"C": [2.33, 2.33, 2.33, 2.33]}, "guest_off_its_site_Å": 0.12, "largest_move_of_a_host_atom_Å": 0.48, "the_cell's_moment_μB": 3, "moment_on_the_guest_μB": 0.41, "highest_filled_orbital": {"eV": 0.42, "percent_on_the_guest": 20}, "lowest_empty_orbital": {"eV": 1.08, "percent_on_the_guest": 24}}, "0": {"no_atom_moved_in_this_functional": true, "nearest_atoms_Å": {"C": [2.3, 2.3, 2.3, 2.34]}, "guest_off_its_site_Å": 0.21, "largest_move_of_a_host_atom_Å": 0.48, "the_cell's_moment_μB": 2, "moment_on_the_guest_μB": 0.27, "highest_filled_orbital": {"eV": 0.82, "percent_on_the_guest": 23}, "lowest_empty_orbital": {"eV": 1.27, "percent_on_the_guest": 23}}, "-1": {"nearest_atoms_Å": {"C": [2.28, 2.3, 2.31, 2.32]}, "guest_off_its_site_Å": 0.21, "largest_move_of_a_host_atom_Å": 0.6, "the_cell's_moment_μB": 1, "moment_on_the_guest_μB": 0.14, "highest_filled_orbital": {"eV": 0.79, "percent_on_the_guest": 21}, "lowest_empty_orbital": {"eV": 1.74, "percent_on_the_guest": 24}}}}, "HSE06": {"moments_and_shares": "Hirshfeld's and Voronoi's, in our DFT code", "nearest_atoms_of_the_replaced_atom_Å": {"C": [1.89, 1.89, 1.89, 1.89]}, "by_charge": {"+2": {"nearest_atoms_Å": {"C": [2.33, 2.34, 2.34, 2.35]}, "guest_off_its_site_Å": 0.04, "largest_move_of_a_host_atom_Å": 0.48, "the_cell's_moment_μB": 2, "moment_on_the_guest_μB": 0.21, "highest_filled_orbital": {"eV": -0.25, "percent_on_the_guest": 1}, "lowest_empty_orbital": {"eV": 1.47, "percent_on_the_guest": 9}}, "+1": {"nearest_atoms_Å": {"C": [2.32, 2.32, 2.32, 2.34]}, "guest_off_its_site_Å": 0.18, "largest_move_of_a_host_atom_Å": 0.49, "the_cell's_moment_μB": 3, "moment_on_the_guest_μB": 0.33, "highest_filled_orbital": {"eV": 0.34, "percent_on_the_guest": 8}, "lowest_empty_orbital": {"eV": 1.62, "percent_on_the_guest": 9}}, "0": {"nearest_atoms_Å": {"C": [2.3, 2.3, 2.32, 2.33]}, "guest_off_its_site_Å": 0.22, "largest_move_of_a_host_atom_Å": 0.53, "the_cell's_moment_μB": 2, "moment_on_the_guest_μB": 0.22, "highest_filled_orbital": {"eV": 0.61, "percent_on_the_guest": 9}, "lowest_empty_orbital": {"eV": 1.9, "percent_on_the_guest": 9}}, "-1": {"nearest_atoms_Å": {"C": [2.27, 2.31, 2.32, 2.32]}, "guest_off_its_site_Å": 0.22, "largest_move_of_a_host_atom_Å": 0.61, "the_cell's_moment_μB": 1, "moment_on_the_guest_μB": 0.11, "highest_filled_orbital": {"eV": 0.78, "percent_on_the_guest": 8}, "lowest_empty_orbital": {"eV": 2.29, "percent_on_the_guest": 9}}, "-2": {"nearest_atoms_Å": {"C": [2.3, 2.3, 2.3, 2.31]}, "guest_off_its_site_Å": 0.02, "largest_move_of_a_host_atom_Å": 0.44, "the_cell's_moment_μB": 0, "highest_filled_orbital": {"eV": 1.03, "percent_on_the_guest": 9}, "lowest_empty_orbital": {"eV": 3.16, "percent_on_the_guest": 1}}}}, "DD-RSH-CAM": {"moments_and_shares": "Hirshfeld's and Voronoi's, in our DFT code", "nearest_atoms_of_the_replaced_atom_Å": {"C": [1.89, 1.89, 1.89, 1.89]}, "by_charge": {"+2": {"nearest_atoms_Å": {"C": [2.33, 2.34, 2.34, 2.35]}, "guest_off_its_site_Å": 0.04, "largest_move_of_a_host_atom_Å": 0.48, "the_cell's_moment_μB": 2, "moment_on_the_guest_μB": 0.22, "highest_filled_orbital": {"eV": -0.26, "percent_on_the_guest": 1}, "lowest_empty_orbital": {"eV": 1.79, "percent_on_the_guest": 9}}, "+1": {"nearest_atoms_Å": {"C": [2.32, 2.32, 2.32, 2.34]}, "guest_off_its_site_Å": 0.18, "largest_move_of_a_host_atom_Å": 0.49, "the_cell's_moment_μB": 3, "moment_on_the_guest_μB": 0.33, "highest_filled_orbital": {"eV": 0.34, "percent_on_the_guest": 8}, "lowest_empty_orbital": {"eV": 1.95, "percent_on_the_guest": 9}}, "0": {"nearest_atoms_Å": {"C": [2.3, 2.3, 2.32, 2.33]}, "guest_off_its_site_Å": 0.22, "largest_move_of_a_host_atom_Å": 0.53, "the_cell's_moment_μB": 2, "moment_on_the_guest_μB": 0.22, "highest_filled_orbital": {"eV": 0.61, "percent_on_the_guest": 9}, "lowest_empty_orbital": {"eV": 2.24, "percent_on_the_guest": 9}}, "-1": {"nearest_atoms_Å": {"C": [2.27, 2.31, 2.31, 2.32]}, "guest_off_its_site_Å": 0.22, "largest_move_of_a_host_atom_Å": 0.61, "the_cell's_moment_μB": 1, "moment_on_the_guest_μB": 0.11, "highest_filled_orbital": {"eV": 0.78, "percent_on_the_guest": 8}, "lowest_empty_orbital": {"eV": 2.64, "percent_on_the_guest": 9}}, "-2": {"nearest_atoms_Å": {"C": [2.3, 2.3, 2.3, 2.31]}, "guest_off_its_site_Å": 0.02, "largest_move_of_a_host_atom_Å": 0.44, "the_cell's_moment_μB": 0, "highest_filled_orbital": {"eV": 1.04, "percent_on_the_guest": 9}, "lowest_empty_orbital": {"eV": 3.4, "percent_on_the_guest": 1}}}}}, "structure": {"host": {"relaxed_in": "r²SCAN", "relaxed_by": "our DFT code", "cell": {"a": 4.357}, "sites": [["Si", "4a", 0, 0, 0], ["C", "4c", 0.25, 0.25, 0.25]], "starting_structure": "a measured one from the Crystallography Open Database"}, "defect_in_r²SCAN": {"supercell_vectors_Å": [[0.0, -4.357, 8.713], [8.713, 0.0, 4.357], [-4.357, 8.713, 0.0]], "the_16_nearest_atoms_from_the_guest_by_charge_Å": {"+2, not settled": [["C", -1.33, 1.35, -1.35], ["C", -1.31, -1.37, 1.38], ["C", 1.38, -1.37, -1.32], ["C", 1.38, 1.32, 1.37], ["Si", -2.23, -0.02, -2.23], ["Si", -2.22, 2.24, 0.03], ["Si", 0.04, 2.23, -2.24], ["Si", -2.21, -0.01, 2.27], ["Si", -2.22, -2.26, 0.03], ["Si", 0.02, -2.27, -2.22], ["Si", 0.03, 2.23, 2.26], ["Si", 2.28, 2.22, 0.01], ["Si", 2.27, -0.02, -2.23], ["Si", 0.04, -2.27, 2.28], ["Si", 2.28, -2.27, 0.03], ["Si", 2.29, -0.03, 2.27]], "+1": [["C", -1.43, -1.3, 1.3], ["C", -1.34, 1.35, -1.35], ["C", 1.3, -1.3, -1.43], ["C", 1.31, 1.44, 1.29], ["Si", -0.06, -2.18, 2.19], ["Si", 2.19, -2.19, -0.07], ["Si", 2.2, 0.07, 2.18], ["Si", -2.31, 0.08, 2.17], ["Si", -2.32, -2.16, -0.07], ["Si", -0.07, -2.17, -2.32], ["Si", -0.06, 2.33, 2.16], ["Si", 2.17, 0.07, -2.33], ["Si", 2.18, 2.32, -0.08], ["Si", -2.27, 2.29, -0.11], ["Si", -2.28, 0.11, -2.28], ["Si", -0.1, 2.28, -2.29]], "0": [["C", -1.49, 1.24, -1.23], ["C", 1.25, 1.22, 1.49], ["C", 1.25, -1.5, -1.22], ["C", -1.33, -1.35, 1.37], ["Si", -0.13, 2.12, -2.13], ["Si", 2.13, -0.14, -2.13], ["Si", 2.14, 2.11, 0.14], ["Si", -0.11, -2.36, -2.1], ["Si", -2.36, -0.11, -2.1], ["Si", -2.35, 2.12, 0.13], ["Si", -0.09, 2.12, 2.36], ["Si", 2.13, -2.37, 0.13], ["Si", 2.13, -0.12, 2.37], ["Si", -2.3, -2.3, 0.17], ["Si", -2.29, -0.15, 2.32], ["Si", -0.13, -2.31, 2.33]], "-1": [["C", -1.3, 1.32, -1.34], ["C", -1.14, -1.42, 1.41], ["C", 1.44, 1.16, 1.39], ["C", 1.42, -1.41, -1.17], ["Si", -2.13, 2.16, 0.09], ["Si", -2.14, -0.11, -2.16], ["Si", 0.13, 2.14, -2.18], ["Si", -2.06, -0.16, 2.32], ["Si", 0.19, 2.09, 2.31], ["Si", -2.07, -2.33, 0.16], ["Si", 0.17, -2.33, -2.09], ["Si", 2.35, 2.08, 0.14], ["Si", 2.34, -0.17, -2.1], ["Si", 0.11, -2.32, 2.31], ["Si", 2.34, -0.09, 2.3], ["Si", 2.33, -2.32, 0.08]]}}}, "notes": {"on all the methods": ["Charges from +2 to −2 were calculated, in a supercell of 72 atoms whose images lie 9.7 Å apart. There, at one mean-value k-point, away from Γ, VASP relaxed 46 defect structures with PBEsol, and then, with r²SCAN, the best at each charge that the defect held. A relaxation stops, often at its first step in the second functional, once it is predicted to gain under 4 meV more in the first or 8 meV in the second (16 after its first step), and that gain is counted. One that runs out of steps may have up to 50 meV left. The size correction (after Kumagai and Oba) uses a static permittivity of 9.9. Of the structures in PBEsol, 28 began from random distortions, at charges of +2, +1, 0, −1 and −2. Where PBEsol left other forms near the best there, the lowest few were relaxed in r²SCAN too. That stage found no clearly lower state that is counted.", "Only the nearest neighbours are listed, so longer bonds may be left out.", "Every value leaves out spin–orbit coupling, which in r²SCAN hardly changes the host's gap.", "The host was relaxed with its symmetry kept. On a coarser k-mesh that both codes took, VASP's gap with the supercell's PAW files differs from our DFT code's in HSE06 by +0.004 eV (+0.2%), and in DD-RSH-CAM by +0.025 eV (+1.0%).", "DD-RSH-CAM's share of exact exchange comes from the electronic permittivity in r²SCAN, and wasn't made self-consistent. Fitted to the screening in the random-phase approximation on r²SCAN's bands, its inverse range is 1.45 Å⁻¹.", "The search can still miss a lower structure. In 91 settled defects of a random sample, twelve further random starting structures at each charge that they held lowered the least energy at some Fermi level by over 0.1 eV in 11, in r²SCAN's first supercell. The median of those falls was 0.4 eV (17% of the gap), and the largest 1.9 eV. Counting unstable charges too, 27 of 424 states fell by over 0.1 eV. This record's values include no such further random structures.", "To scale any error here, 0.1 eV is 4.5% of this crystal's gap in HSE06. The tests and other runs of ours that the methods' notes cite mostly used earlier builds of the programs."], "on r²SCAN": ["Aligned by the mean electrostatic potential, HSE06's valence-band top lies 0.49 eV below r²SCAN's, and its conduction-band bottom 0.01 eV above r²SCAN's, whose gap is 1.72 eV with the supercell's settings. Unless it is said below, a deep level stays put while those edges move, so its depth changes by that edge's shift.", "With r²SCAN, VASP also relaxed the states that are stable or nearly so in a larger supercell, of 144 atoms whose images lie 12.7 Å apart, and corrected them likewise. That changed their energies by −0.05 eV at +2, +0.02 eV at +1, −0.07 eV at 0, +0.02 eV at −1 and −0.07 eV at −2. The results include those changes, while the structures and the relaxation that follows a capture are the first cell's. Any other charge takes the change of the nearest one that was repeated. Counting from the valence-band top, the first cell alone gave (+2/+1) at 0.59 eV; (+1/0) at 1.24 eV; (0/−1) at 1.60 eV.", "At a charge of −1, with one unpaired electron and 53% of the atoms' spin on one C, it has 4 C at 2.28 to 2.32 Å, where Si had 4 C at 1.89 Å. At a charge of 0, with two unpaired electrons and 74% of the atoms' spin on three C and one Sr, it has 4 C at 2.30 to 2.34 Å, where Si had 4 C at 1.89 Å. At a charge of +1, with three unpaired electrons and 72% of the atoms' spin on one Sr and three C, it has 4 C at 2.33 Å, where Si had 4 C at 1.89 Å. At a charge of +2, with two unpaired electrons and 72% of the atoms' spin on four C and one Sr, it has 4 C at 2.32 to 2.35 Å, where Si had 4 C at 1.89 Å.", "At a charge of 0 the defect can capture a hole from the valence-band top, which frees 1.15 eV. The atoms then move, by 0.6 amu^½ Å in mass-weighted distance, and give 0.22 eV to phonons, so the emission peaks at 0.94 eV. Of that relaxation, 0.11 eV is the correction for the cell's size, mostly for the ions' polarisation beyond it. The motion and its forces are only those within the cell. By the forces that set off that motion, the phonons' mean energy is 76 meV, and so the Huang–Rhys factor is 2.8. That makes the band 0.30 eV wide at half its height in the cold, and 0.32 eV at 300 K. The two states' parabolas cross 1.0 eV up, which is the classical barrier to capture without light. Any error in HSE06's gap passes into these energies. Stiff modes rule the phonons' mean energy, so the Huang–Rhys factor is a lower bound. In our tests of an earlier version of this method in GaN, emission peaks were 0.15 to 0.9 eV too low, or 4 to 26% of its gap.", "The spin isn't settled, since in the first supercell, with four unpaired electrons the charge of +2 lies only about 0.03 eV higher than with two.", "The supercell's shape and volume were held, and the strain around this Sr reaches its images, so the formation energies may be too high or too low.", "The chemical potentials rest on energies at 0 K in r²SCAN, by our DFT code, of the elements, the host and any competing phases, each relaxed within its symmetry and searched for lower magnetic states in small cells. Those phases were picked from lists of known and predicted crystals by earlier calculations and learned potentials' estimates, so one may have been missed. Unmeasured cells that seem to be only the host with a little of the guest weren't counted.", "The potentials depend on a compound of which our lists have no measured structure. If it isn't really so stable, the defect would usually cost less."], "on HSE06": ["Our DFT code then relaxed the perfect cell and six of the defect's structures in HSE06, on the same lattice. The perfect cell's atoms hardly moved. The valence-band top is the perfect cell's highest level, moved by HSE06's step from its k-point to the true top, and the gap of 2.2 eV is HSE06's by our DFT code.", "At each structure's end our DFT code searched for a lower electronic state, with the net spin free. The atoms were held in that search, so it can miss a state that is lower only once they have moved. For the states that count it found none more than 0.03 eV lower.", "With r²SCAN, VASP also relaxed the states that are stable or nearly so in a larger supercell, of 144 atoms whose images lie 12.7 Å apart, and corrected them likewise. That changed their energies by −0.05 eV at +2, +0.02 eV at +1, −0.07 eV at 0, +0.02 eV at −1 and −0.07 eV at −2. HSE06 wasn't run in that cell, and its energies at those charges are given the same changes. Any other charge takes the change of the nearest one that was repeated.", "As the Fermi level rises through the gap, the defect's charge goes from +2 to +1, then 0, then −1, then −2. (+2/+1) lies 0.46 eV above the valence-band top and 1.77 eV below the conduction-band bottom. (+1/0) lies 0.89 eV above the valence-band top and 1.34 eV below the conduction-band bottom. (0/−1) lies 1.59 eV above the valence-band top and 0.63 eV below the conduction-band bottom. (−1/−2) lies 2.05 eV above the valence-band top and 0.17 eV below the conduction-band bottom.", "Counting from the valence-band top, the study from r²SCAN's energies, in the same gap, has (+2/+1) at 0.65 eV; (+1/0) at 1.15 eV; (0/−1) at 1.69 eV.", "At a charge of −2, it has 4 C at 2.30 Å, where Si had 4 C at 1.89 Å. At a charge of −1, with one unpaired electron and 51% of the atoms' spin on one C, it has 4 C at 2.27 to 2.32 Å, where Si had 4 C at 1.89 Å. At a charge of 0, with two unpaired electrons and 63% of the atoms' spin on two C and one Sr, it has 4 C at 2.30 to 2.33 Å, where Si had 4 C at 1.89 Å. At a charge of +1, with three unpaired electrons and 63% of the atoms' spin on three C and one Sr, it has 4 C at 2.32 to 2.34 Å, where Si had 4 C at 1.89 Å. At a charge of +2, with two unpaired electrons and 64% of the atoms' spin on four C and one Sr, it has 4 C at 2.34 Å, where Si had 4 C at 1.89 Å.", "The defect's own relaxation in HSE06 gained 0.01 eV at +2, 0.02 eV at +1, 0.13 eV at 0, 0.01 eV at −1 and 0.00 eV at −2.", "At a charge of +1 the defect can capture an electron from the conduction-band bottom, which frees 1.34 eV. The atoms then move, by 1.8 amu^½ Å in mass-weighted distance, and give 0.40 eV to phonons, so the emission peaks at 0.94 eV. Of that relaxation, 0.10 eV is the correction for the cell's size, mostly for the ions' polarisation beyond it. The motion and its forces are only those within the cell. By the forces that set off that motion, the phonons' mean energy is 55 meV, and so the Huang–Rhys factor is 7.2. That makes the band 0.35 eV wide at half its height in the cold, and 0.39 eV at 300 K. The two states' parabolas cross 0.55 eV up, which is the classical barrier to capture without light. Any error in HSE06's gap passes into these energies. Stiff modes rule the phonons' mean energy, so the Huang–Rhys factor is a lower bound. This hybrid's light, as it's calculated here, wasn't checked against measurement.", "That near the conduction-band bottom, and at so high a charge, (−1/−2) may not lie in the gap at all, given the error of the correction for the cell's size.", "The search can miss holes that are trapped on separate anions, and the hybrid was given a further start for them only where its notes say so, on one choice of atoms. So a state with several holes may lie lower than any here, by some tenths of an eV or more, which would move or add levels on the valence band's side."], "on DD-RSH-CAM": ["Our DFT code then relaxed the perfect cell and six of the defect's structures in DD-RSH-CAM, on the same lattice. The perfect cell's atoms hardly moved. The valence-band top is the perfect cell's highest level, moved by DD-RSH-CAM's step from its k-point to the true top, and the gap of 2.4 eV is DD-RSH-CAM's by our DFT code. DD-RSH-CAM's share of exact exchange falls from 100% at short range to 15% at long range, which is the inverse of the crystal's electronic permittivity, and is half way between at 0.3 Å.", "At each structure's end our DFT code searched for a lower electronic state, with the net spin free. The atoms were held in that search, so it can miss a state that is lower only once they have moved. For the states that count it found none more than 0.03 eV lower.", "With r²SCAN, VASP also relaxed the states that are stable or nearly so in a larger supercell, of 144 atoms whose images lie 12.7 Å apart, and corrected them likewise. That changed their energies by −0.05 eV at +2, +0.02 eV at +1, −0.07 eV at 0, +0.02 eV at −1 and −0.07 eV at −2. DD-RSH-CAM wasn't run in that cell, and its energies at those charges are given the same changes. Any other charge takes the change of the nearest one that was repeated.", "As the Fermi level rises through the gap, the defect's charge goes from +2 to +1, then 0, then −1, then −2. (+2/+1) lies 0.63 eV above the valence-band top and 1.81 eV below the conduction-band bottom. (+1/0) lies 1.08 eV above the valence-band top and 1.37 eV below the conduction-band bottom. (0/−1) lies 1.78 eV above the valence-band top and 0.67 eV below the conduction-band bottom. (−1/−2) lies 2.25 eV above the valence-band top and 0.20 eV below the conduction-band bottom.", "Counting from the valence-band top, the study from r²SCAN's energies, in HSE06's gap of 2.2 eV, has (+2/+1) at 0.65 eV; (+1/0) at 1.15 eV; (0/−1) at 1.69 eV. That puts (+2/+1) 1.57 eV, (+1/0) 1.07 eV and (0/−1) 0.53 eV below HSE06's conduction-band bottom.", "At a charge of −2, it has 4 C at 2.30 Å, where Si had 4 C at 1.89 Å. At a charge of −1, with one unpaired electron and 51% of the atoms' spin on one C, it has 4 C at 2.27 to 2.32 Å, where Si had 4 C at 1.89 Å. At a charge of 0, with two unpaired electrons and 64% of the atoms' spin on two C and one Sr, it has 4 C at 2.30 to 2.33 Å, where Si had 4 C at 1.89 Å. At a charge of +1, with three unpaired electrons and 63% of the atoms' spin on three C and one Sr, it has 4 C at 2.32 to 2.34 Å, where Si had 4 C at 1.89 Å. At a charge of +2, with two unpaired electrons and 65% of the atoms' spin on four C and one Sr, it has 4 C at 2.34 Å, where Si had 4 C at 1.89 Å.", "The defect's own relaxation in DD-RSH-CAM gained 0.01 eV at +2, 0.02 eV at +1, 0.13 eV at 0, 0.01 eV at −1 and 0.00 eV at −2.", "At a charge of +1 the defect can capture an electron from the conduction-band bottom, which frees 1.37 eV. The atoms then move, by 1.7 amu^½ Å in mass-weighted distance, and give 0.39 eV to phonons, so the emission peaks at 0.97 eV. Of that relaxation, 0.10 eV is the correction for the cell's size, mostly for the ions' polarisation beyond it. The motion and its forces are only those within the cell. By the forces that set off that motion, the phonons' mean energy is 55 meV, and so the Huang–Rhys factor is 7.1. That makes the band 0.35 eV wide at half its height in the cold, and 0.39 eV at 300 K. The two states' parabolas cross 0.60 eV up, which is the classical barrier to capture without light. Any error in DD-RSH-CAM's gap passes into these energies. Stiff modes rule the phonons' mean energy, so the Huang–Rhys factor is a lower bound. This hybrid's light, as it's calculated here, wasn't checked against measurement.", "That near the conduction-band bottom, and at so high a charge, (−1/−2) may not lie in the gap at all, given the error of the correction for the cell's size.", "The search can miss holes that are trapped on separate anions, and the hybrid was given a further start for them only where its notes say so, on one choice of atoms. So a state with several holes may lie lower than any here, by some tenths of an eV or more, which would move or add levels on the valence band's side."]}, "run_times": ["HSE06 single point, with a search for lower states, in our DFT code (72 atoms): 85 s on 8 vCPUs (AMD EPYC).", "HSE06 relaxation, with a search for lower states, in our DFT code, 8 runs (72 atoms): 34 to 577 s each on 8 vCPUs (AMD EPYC, Intel Xeon).", "HSE06 band edges of the host in our DFT code (2 atoms): 5 s on 16 vCPUs (AMD EPYC).", "DD-RSH-CAM single point, with a search for lower states, in our DFT code (72 atoms): 107 s on 8 vCPUs (AMD EPYC).", "DD-RSH-CAM relaxation, with a search for lower states, in our DFT code, 8 runs (72 atoms): 48 to 889 s each on 8 vCPUs (AMD EPYC, Intel Xeon).", "DD-RSH-CAM band edges of the host in our DFT code (2 atoms): 7 s on 16 vCPUs (AMD EPYC).", "HSE06 single point, with a search for lower states, in our DFT code (72 atoms): 10 s on one H200.", "DD-RSH-CAM single point, with a search for lower states, in our DFT code (72 atoms): 15 s on one H200.", "HSE06 single point of a reference in our DFT code, 2 runs (1 to 2 atoms): 7 to 14 s each on 8 vCPUs (AMD EPYC).", "r²SCAN single point, with a search for lower states, in our DFT code, 5 runs (72 atoms): 25 to 92 s each on 8 vCPUs (AMD EPYC, Intel Xeon).", "r²SCAN single point of a reference in our DFT code, 2 runs (1 to 2 atoms): 2 s each on 8 vCPUs (AMD EPYC)."]}